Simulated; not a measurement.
{"formula": "BiInTe2", "space_group": "R3m", "property": "band gap", "method": {"name": "HSE06, without phonons or spin–orbit coupling, but for the values that name the coupling", "program": "dft"}, "notes": ["HSE06's band edges were sought on its k-mesh, at points where the ground state's bands lie at or near their edges, and where its own levels pointed to a narrower gap. So a place that symmetry doesn't fix is usually taken from those bands, and is only rough.", "The change that spin–orbit coupling makes to the gap is from HSE06 made self-consistent with it.", "In our tests on 16 gaps under 4 eV, HSE06 with the coupling was 0.2 eV narrower than measured on average, and it can be 1 eV narrower in an ionic crystal.", "Coordinates of k are in the reciprocal axes of the conventional cell."], "caution": "Some of these results are doubtful; see the notes after them.", "values": {"band_gap_eV": 0.15, "gap_type": "indirect", "valence_top_at": "Γ", "conduction_bottom_at": "near k = (0.19, 0.41, 1)", "least_direct_gap_eV": 0.34, "least_direct_gap_at": "Γ", "band_gap_with_spin_orbit_eV": 0.0}, "structure": {"cell": {"a": 4.412, "c": 24.324}, "sites": [["Bi", "3a", 0, 0, 0], ["In", "3a", 0, 0, 0.1724], ["Te", "3a", 0, 0, 0.4075], ["Te", "3a", 0, 0, 0.5879]], "relaxed_in": "r²SCAN+rVV10", "starting_structure": "a calculated one from the Alexandria database"}, "ground_state": {"method": "r²SCAN+rVV10", "program": "dft", "energy_above_hull_meV_per_atom": 90, "band_gap_eV": 0.0, "band_gap_with_spin_orbit_eV": 0.0, "magnetic_order": "none"}, "notes_on_the_results": {"notes": ["With the coupling, any gap is under 0.05 eV.", "The remaining notes are on the crystal's structure and ground state.", "Another structure of this formula, one built by analogy with a form of TlBiTe₂, in space group R-3m, lies 45 meV per atom below the crystal.", "The ground state's bands, in r²SCAN+rVV10, touch or overlap only slightly, and that functional can close a real gap."], "on_the_method": {"known_error": "In our tests on 27 semiconductors to which it gave under 1 eV, HSE06 missed the measured gap by 0.2 eV on average."}}, "run_times": {"this_property": ["HSE06 single point with band energies, 3 runs (4 atoms, 108 k-points): from 17 s (bands at 3 k-points) to 20 s (bands at 6 k-points) on 16 vCPUs (AMD EPYC), summing to 55 s.", "HSE06+SOC single point with band energies (4 atoms, 108 k-points, bands at 2 k-points): 4.2 min on 16 vCPUs (AMD EPYC).", "Together these used 82 vCPU-minutes."]}}